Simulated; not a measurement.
{"formula": "Pd2TeO6", "space_group": "P4_2/mnm", "property": "band gap", "method": {"name": "HSE06, without phonons or spin–orbit coupling, but for the values that name the coupling", "program": "dft", "known_error": "In our tests HSE06 closed several narrow gaps, of up to 0.3 eV, and an optical one of 0.75 eV. A zero can also be false where the real crystal has a lower symmetry."}, "notes": ["The calculation keeps the crystal's symmetry, so it could miss a gap that needs orbitals or charges to order, or atoms to pair."], "caution": "The crystal's structure or ground state is in some doubt; see the notes after the results.", "values": {"band_gap_eV": 0.0, "band_gap_with_spin_orbit_eV": 0.0}, "structure": {"cell": {"a": 4.662, "c": 9.498}, "sites": [["Pd", "4e", 0, 0, 0.332], ["Te", "2a", 0, 0, 0], ["O", "4f", 0.3022, 0.3022, 0], ["O", "8j", 0.3085, 0.3085, 0.3375]], "relaxed_in": "r²SCAN", "starting_structure": "a calculated one from the Alexandria database"}, "ground_state": {"method": "r²SCAN", "program": "dft", "energy_above_hull_meV_per_atom": 8, "band_gap_eV": 0.0, "band_gap_with_spin_orbit_eV": 0.0, "magnetic_order": "none"}, "notes_on_the_results": {"notes": ["The valence and conduction bands overlap, by at least 0.31 eV.", "When HSE06 is made self-consistent with spin–orbit coupling, any gap is still under 0.05 eV.", "The remaining notes are on the crystal's structure and ground state.", "The ground state's bands, in r²SCAN, touch or overlap only slightly, and that functional can close a real gap."]}, "run_times": {"this_property": ["HSE06 single point with band energies (18 atoms, 64 k-points, bands at 9 k-points): 33 s on 16 vCPUs (AMD EPYC).", "HSE06 single point (18 atoms, 64 k-points): 15 s on 16 vCPUs (AMD EPYC).", "HSE06+SOC single point with band energies (18 atoms, 64 k-points, bands at 3 k-points): 2.6 min on 32 vCPUs (AMD EPYC).", "Together these used 95 vCPU-minutes."]}}